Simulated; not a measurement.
{"material": "Pm-3m NiAl(110) on Fm-3m Al(110)", "family": "joints between two conductors", "design": {"substrate": "Al", "film": "NiAl", "fit": 1}, "method": "One abrupt interface between two stoichiometric slabs in vacuum, at 0 K, with the film strained to the substrate. Indices are on the axes of each space group's standard setting. Each crystal was relaxed beforehand in r²SCAN+rVV10 in VASP. The learned potential PET-MAD ranked its faces and endings, and with D3 chose the arrangement, and but for magnetic metals and some other magnets set the film's thinning and inner displacements and each slab's far face, which DFT holds as they are. r²SCAN+rVV10 in our DFT code (PAW, 480 eV, dipole correction) relaxed up to 6 Å on each side of the interface, and the same atoms of each slab alone, for up to three pairs of endings. The values are those of the pair with the highest work of separation less the cost of its two cuts, which is the potential's less what the bare slabs gain in DFT.", "check_against_measurements": {"summary": "The works were compared with published values for 30 pairs. The 6 pairs of solid elements, whose values rest on estimated surface energies, were 0.27 J/m² off (root mean square), but the 24 of a metal on a carbide, nitride or boride, mostly measured as liquid drops and then raised by 28% (the median by which the solid metals' calculated surface energies exceed their liquids' measured surface tensions), were 1.3 J/m² too high on average, and their differences hardly beat predicting none (1.15 against 1.26 J/m²). The work functions of 41 faces, nearly all of elements, were 0.31 eV off, and 0.11 eV too low on average. Works between other compounds, and the distance, are unchecked. About a fifth of the library was added after this comparison: most of its magnets, ordered alloys and semimetals, every crystal of over 24 atoms, and those with Pr, Nd or a noble gas.", "properties": {"work of separation": {"bar": "missed, with an error in a change of 1.18 J/m², against a bar of 0.45 and 1.44 for predicting no change", "least_change_taken_as_resolved": "1.45 J/m²"}, "contact potential": {"bar": "missed, with an error in a change of 0.41 eV, against a bar of 0.30 and 0.82 for predicting no change", "least_change_taken_as_resolved": "0.45 eV"}}}, "warnings": ["Nothing tests how far the two crystals would react in time, or whether this interface could be grown. Other faces, endings or oxygen contents can give very different values."], "substrate": {"formula": "Al", "space_group": "Fm-3m", "lattice_lengths_A": [3.978, 3.978, 3.978], "face": "(110)", "cells_in_the_ending": 1, "outer_planes_before_relaxing": "Al, Al at 1.4 Å, Al at 2.8 Å", "bare_work_function_eV": 4.17}, "film": {"formula": "NiAl", "space_group": "Pm-3m", "lattice_lengths_A": [2.857, 2.857, 2.857], "face": "(110)", "cells_in_the_ending": 1, "outer_planes_before_relaxing": "NiAl, NiAl at 2.0 Å", "on_the_relaxed_bare_face": "each element's outermost atom lies at a depth of 0.0 Å for Al and 0.2 Å for Ni", "note": "The lattice lengths are the unstrained crystal's, and the bare levels the strained film's.", "bare_work_function_eV": 4.9}, "fit": "2 cells of NiAl(110) on 2 of Al(110), with [1-1-1] along [1-1-2], in 22.4 Å² and 42 atoms; the film is strained by −1.6% and −1.6% in the plane and +1.0% along its normal", "values": {"work_of_separation_J_per_m2": 2.9, "shortest_distance_across_A": 2.43, "contact_potential_eV": 0.73}, "standard_errors": {}, "definitions": {"work_of_separation_J_per_m2": "The energy to part the interface into two relaxed slabs, with the film still strained.", "shortest_distance_across_A": "The shortest distance between an atom of the substrate and one of the film.", "contact_potential_eV": "The film's work function less the substrate's, on the bare faces that join."}, "search": ["the learned potential PET-MAD, with D3's dispersion, relaxed 32 placings, and has a work of separation of 3.06 J/m² for this one", "NiAl ends, before relaxing and in one cell of its face, in NiAl, NiAl at 2.0 Å"], "other_endings": [], "bonding": "shortest distance across 2.43 Å (Ni–Al, the film's atom first); contacts within 1.17 times their covalent radii and 0.7 Å of both atoms' shortest: Ni–Al 17.9 per nm² at 2.43 Å, Al–Al 17.9 per nm² at 2.81 Å", "structure": {"cell_A": [[2.813, 3.978, 0.0], [-2.813, 3.978, 0.0], [0.0, 0.0, 38.4]], "symbols": "Al Al Al Al Al Al Al Al Al Al Al Al Al Al Al Al Al Al Ni Al Ni Al Ni Al Ni Al Ni Al Ni Al Ni Al Ni Al Ni Al Ni Al Ni Al Ni Al", "substrate_atoms": 18, "positions_from_the_learned_potential_A": [[-0.0, 0.0, 7.52], [-1.41, 5.97, 8.84], [0.0, 3.98, 10.31], [-1.41, 5.96, 11.68], [0.0, 7.96, 13.12], [1.41, 1.99, 14.53], [-0.0, 0.0, 15.91], [1.4, 1.99, 17.34], [2.81, 3.98, 18.66], [-0.0, 3.98, 7.52], [1.41, 5.97, 8.84], [-2.81, 3.98, 10.31], [1.41, 5.96, 11.68], [-0.0, 3.98, 13.12], [1.41, 5.97, 14.53], [-0.0, 3.98, 15.91], [1.4, 5.97, 17.34], [-0.01, 3.98, 18.66], [1.4, 5.96, 30.72], [-0.01, 3.97, 30.88], [1.4, 3.97, 28.73], [-0.01, 5.96, 28.78], [1.4, 5.96, 26.74], [-0.01, 3.97, 26.73], [1.4, 3.97, 24.72], [-0.01, 5.96, 24.71], [1.4, 5.96, 22.66], [-0.01, 3.97, 22.7], [1.4, 3.98, 20.64], [-0.01, 5.96, 20.64], [1.4, 1.98, 30.72], [2.81, 3.97, 30.88], [-1.41, 3.97, 28.73], [-0.01, 1.98, 28.78], [1.4, 1.98, 26.74], [2.81, 3.97, 26.73], [-1.41, 3.97, 24.72], [-0.01, 1.98, 24.71], [1.4, 1.98, 22.66], [2.8, 3.97, 22.7], [-1.42, 3.98, 20.65], [-0.01, 1.99, 20.64]], "relaxed_positions_A": [[-0.0, 0.0, 7.52], [-1.41, 5.97, 8.84], [0.0, 3.98, 10.31], [-1.41, 5.96, 11.68], [0.0, 7.96, 13.12], [1.4, 1.99, 14.57], [-0.0, -0.0, 15.94], [1.4, 1.99, 17.38], [2.81, 3.98, 18.74], [-0.0, 3.98, 7.52], [1.41, 5.97, 8.84], [-2.81, 3.98, 10.31], [1.41, 5.96, 11.68], [0.0, 3.98, 13.12], [1.4, 5.97, 14.57], [-0.0, 3.98, 15.94], [1.4, 5.97, 17.38], [-0.01, 3.98, 18.74], [1.4, 5.97, 30.82], [-0.01, 3.98, 30.98], [1.4, 3.97, 28.83], [-0.01, 5.96, 28.88], [1.4, 5.96, 26.84], [-0.01, 3.97, 26.83], [1.4, 3.97, 24.81], [-0.01, 5.96, 24.79], [1.4, 5.96, 22.72], [-0.01, 3.97, 22.79], [1.4, 3.98, 20.72], [-0.01, 5.96, 20.73], [1.4, 1.99, 30.82], [2.81, 3.98, 30.98], [-1.41, 3.97, 28.83], [-0.01, 1.99, 28.88], [1.4, 1.99, 26.84], [2.81, 3.97, 26.83], [-1.41, 3.97, 24.81], [-0.01, 1.99, 24.79], [1.4, 1.99, 22.72], [2.81, 3.97, 22.79], [-1.41, 3.98, 20.72], [-0.01, 1.99, 20.73]], "largest_force_eV_per_A": 0.019}, "run_times": ["structure search with the learned potential PET-MAD and D3 (42 atoms): 65 s on 16 vCPUs (AMD EPYC).", "r²SCAN+rVV10 relaxation of a slab in our DFT code, 3 runs (18 to 42 atoms): 21 to 88 s each on 16 vCPUs (Intel Xeon).", "r²SCAN+rVV10 single point of a slab in our DFT code, 3 runs (18 to 42 atoms): 13 to 96 s each on 16 vCPUs (Intel Xeon)."]}